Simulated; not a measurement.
{"formula": "Ca3MgCu3", "space_group": "Cmcm", "property": "optical response and colour of a metal", "method": {"name": "r²SCAN", "program": "dft", "known_error": "In our tests on 21 metals, its reflectance near 633 nm missed the measured one by 4 percentage points in the median, but by 19 to 28 in copper, TiN and AuAl₂, and in an earlier test by 38 in VN."}, "notes": ["The spectrum is that of independent particles, without local fields or spin–orbit coupling. The free electrons' damping isn't calculated, but taken as 0.1 eV. The transitions between bands are smeared by 0.1 eV, and their lifetimes, which would smooth peaks and dips, are left out.", "A reflectance is a flat surface's at normal incidence, and the colour is that of its mirror reflection in daylight. They and ε are means over polarisations. The film is free-standing and has that mean ε, and the sunlight is AM1.5G. The sphere is far smaller than the wavelength, and a value for a range is a mean over photon energy.", "r²SCAN puts the filled d bands of Cu too high, so any transitions from them begin too low, in a true metal by some tenths of an eV.", "The lowest plasmon is taken as the first energy at which ε₁ rises through zero with an ε₂ under 2, or under 5 if that zero is sharp. The strongest peak of energy loss can lie far higher. Over 8 eV ε₁ often grazes zero, so the plasmon can be many eV wide, and another zero could have counted. Its energy hasn't been tested against measurement."], "structure": {"cell": {"a": 4.284, "b": 10.739, "c": 14.099}, "sites": [["Ca", "4c", 0, 0.0084, 0.25], ["Ca", "8f", 0, 0.2926, 0.1061], ["Mg", "4a", 0, 0, 0], ["Cu", "4c", 0, 0.7026, 0.25], ["Cu", "8f", 0, 0.4134, 0.5998]], "relaxed_in": "r²SCAN", "starting_structure": "a calculated one from the Alexandria database"}, "values": {"unscreened_plasma_energy_of_free_electrons_eV": 4.19, "least_unscreened_plasma_energy_over_polarisations_eV": 3.03, "polarisation_of_plasmon_and_onset": "along c", "lowest_plasmon_eV": 10.2, "interband_onset_eV": null, "reflectance_percent": {"450 nm": 62, "550 nm": 78, "633 nm": 78, "650 nm": 78}, "permittivity_at_633_nm": {"ε1": -13, "ε2": 8.2}, "interband_ε2": {"0.5 eV": 89, "0.75 eV": 48, "1 eV": 32, "1.25 eV": 19, "1.5 eV": 13, "2 eV": 7.5, "3 eV": 3.8, "5 eV": 2.8}, "plasmonic_quality_−ε1/ε2_at_633_nm": 1.6, "colour_CIELAB": {"L*": 90, "a*": -4, "b*": 12, "C*": 13}, "sunlight_absorbed_by_an_opaque_piece_percent": 24, "daylight_through_a_10_nm_film_percent": 48, "width_of_hyperbolic_range_eV": 0.0, "absorption_of_a_small_sphere_in_water_um2_per_um3": {"400 to 700 nm": 42, "700 to 1350 nm": 3.6}, "mean_interband_ε2_from_800_to_2500_nm": 35}, "ground_state": {"method": "r²SCAN", "program": "dft", "energy_above_hull_meV_per_atom": 18, "magnetic_order": "none"}, "notes_on_the_results": {"notes": ["The free electrons' plasma energy is 4.19 eV (4.2 along a, 3.0 along b and 5.1 along c). The plasmon is given for light polarised along c, where the crystal conducts best. That polarisation's ε₁ first rises through zero at 5.57 eV, but with an ε₂ of 2.1 that is too damped to count as a plasmon. With such a loss a zero counts only if its width is under a fifth of its energy, and this one's width is 2.83 eV. The lowest zero that is sharp, or has little loss, is the plasmon at 10.20 eV.", "For light polarised along c, the ε₂ of the transitions between bands is already over 1 at 0.3 eV, the lowest energy that is looked at, so no onset is given. A clear window, in which it stays under 1 just above the plasmon, is looked for only where the plasmon lies under 5 eV.", "At 633 nm, by axis, ε is −13 + 5.1i along a, −13 + 13i along b and −14 + 6.5i along c. Depending on the polarisation, it reflects 83% along a, 70% along b and 82% along c, a contrast of 13 points.", "The absorption of a small sphere of it in water has no strong, clear peak between 0.5 and 5 eV, but rises to 116 μm² per μm³ by 5 eV. The sphere's plasmon needs ε₁ near −3.5 and a small ε₂.", "From 5.57 eV to 5.70 eV, ε₁ is negative for one polarisation and positive for another. But to count as hyperbolic it has to be larger in size than ε₂ in both, and no such range is 0.05 eV wide. Within that stretch it comes nearest at 5.64 eV, where ε is −0.63 + 2.7i along a, −1.0 + 2.3i along b and 0.06 + 2.4i along c."]}, "run_times": {"this_property": ["r²SCAN single point with independent-particle optics (14 atoms, 192 k-points, 220 bands, k·p interpolation between the k-points): 4.1 min on 4 vCPUs (AMD EPYC)."]}}